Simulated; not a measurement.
{"formula": "Ca9Sb3N2", "space_group": "P-3m1", "property": "plasma frequency and Fermi velocity", "method": {"name": "r²SCAN+rVV10", "program": "The DFT code and BoltzTraP2 26.3.1", "known_error": "In our tests on 28 metals, its plasma frequencies missed the measured ones by 13% in the median and were mostly too high, most of all in the magnets Fe and FeSn, at 1.7 and 2.6 times the measured."}, "notes": ["BoltzTraP2 interpolated the bands from 94 irreducible k-points. The sums over the Fermi surface are at 300 K, without spin–orbit coupling. The plasma frequency is Drude's, unscreened. All electrons are taken to have one mean free path λ, which isn't calculated. Correlations that make electrons heavier are left out."], "values": {"plasma_frequency_eV": 2.21, "rms_fermi_velocity_1e5_m_per_s": 4.76, "resistivity_times_mean_free_path_1e-16_ohm_m2": 50.6, "lowest_plasma_frequency_eV": 2.02, "highest_plasma_frequency_eV": 2.3, "resistivity_times_mean_free_path_along_best_axis_1e-16_ohm_m2": 47.3, "resistivity_times_mean_free_path_along_worst_axis_1e-16_ohm_m2": 58.9}, "structure": {"cell": {"a": 6.888, "c": 8.443}, "sites": [["Ca", "3e", 0.5, 0, 0], ["Ca", "6i", 0.1724, 0.8276, 0.3252], ["Sb", "1a", 0, 0, 0], ["Sb", "2d", "1/3", "2/3", 0.6641], ["N", "2d", "1/3", "2/3", 0.167]], "relaxed_in": "r²SCAN+rVV10", "starting_structure": "a calculated one from the Alexandria database"}, "ground_state": {"method": "r²SCAN+rVV10", "program": "dft", "energy_above_hull_meV_per_atom": 37, "magnetic_order": "none"}, "notes_on_the_results": {"notes": ["The plasma frequency is 2.30 eV in the ab plane and 2.02 along c, with a root mean square of 2.21. On their own k-mesh, these sums have 0.21 states per eV and atom at the Fermi level.", "The resistivity times λ is 47.3 × 10⁻¹⁶ Ω m² in the ab plane and 58.9 along c, with a harmonic mean of 50.6."]}, "run_times": {"this_property": ["r²SCAN+rVV10 single point with band energies, 3 runs (14 atoms, 144 k-points): from 9 s (bands at 38 k-points) to 22 s (bands at 320 k-points) on 16 vCPUs (AMD EPYC), summing to 47 s.", "BoltzTraP2, band interpolation and Boltzmann transport, 2 runs (14 atoms, 7 bands): 3 s (94 irreducible k-points) and 4 s (38 irreducible k-points) on 4 vCPUs (AMD EPYC).", "Together these used 13 vCPU-minutes."]}}